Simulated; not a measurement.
{"formula": "NiV(PO4)2", "space_group": "P2_1/m", "property": "effective masses", "method": {"name": "r²SCAN+U without spin–orbit coupling or phonons, as the bare bands' conductivity masses, averaged over each edge's carriers at 300 K", "program": "The DFT code and BoltzTraP2 26.3.1"}, "notes": ["A carrier's mass is the harmonic mean over directions.", "The distance to the next band is the least at one k-point, among the states within 0.1 eV of the edge.", "The moments are held in their order, which a real crystal may have lost at 300 K. Another order, even of nearly the same energy, can halve or double a heavy mass.", "Values are capped at 50 mₑ. A heavier mass is only rough, and the interpolation's noise can make it far too light.", "These masses can depend strongly on the U, and with the same U two codes differed by a quarter in one of our tests. Real carriers in such a crystal may hop as small polarons, which are left out.", "The remaining notes are on the crystal's structure and ground state.", "In our tests on oxides, the gap in r²SCAN with a U missed measured ones by 0.5 eV on average, and was about as often too wide as too narrow.", "r²SCAN+U can choose the wrong magnetic order, or give one to a crystal that really has none."], "caution": "Some of these results are doubtful; see the notes after them.", "structure": {"cell": {"a": 4.769, "b": 5.767, "c": 9.713, "beta": 88.18}, "sites": [["Ni", "2e", 0.0542, 0.25, 0.2321], ["V", "2e", 0.4678, 0.25, 0.7285], ["P", "2e", 0.5907, 0.25, 0.407], ["P", "2e", 0.8776, 0.25, 0.9074], ["O", "2e", 0.1918, 0.25, 0.8649], ["O", "2e", 0.2793, 0.25, 0.3969], ["O", "2e", 0.6572, 0.25, 0.5654], ["O", "2e", 0.8391, 0.25, 0.0596], ["O", "4f", 0.2765, 0.5464, 0.1671], ["O", "4f", 0.2586, 0.5389, 0.6613]], "relaxed_in": "r²SCAN+U (U = 2.4 eV on Ni and 1 eV on V)", "starting_structure": "a calculated one from the Materials Project"}, "values": {"electron_mass_mₑ": 29, "electron_masses_by_direction_mₑ": {"along b": 12, "at 2° from a": "over 50", "at 2° from the normal to the ab plane": "over 50"}, "electron_density_of_states_mass_mₑ": 14, "effective_density_of_conduction_states_at_300_K_per_cm3": 1.3e+21, "distance_to_the_next_conduction_band_of_its_spin_eV": 0.0, "hole_mass_mₑ": 8.3, "hole_masses_by_direction_mₑ": {"along b": 2.9, "along c": "over 50", "normal to the bc plane": "over 50"}, "hole_density_of_states_mass_mₑ": 13, "effective_density_of_valence_states_at_300_K_per_cm3": 1.2e+21, "distance_to_the_next_valence_band_of_its_spin_eV": 0.0}, "ground_state": {"method": "r²SCAN+U", "program": "dft", "energy_above_hull_meV_per_atom": 45, "magnetic_order": "antiferromagnetic"}, "notes_on_the_results": {"notes": ["Electrons: 11.8 mₑ along b, 94 at 2° from a and 140 at 2° from the normal to the ab plane, with a harmonic mean of 29.2. Their density-of-states mass, with all bands and valleys, is 13.6 mₑ. At the edge's own wavevector, the next band of its spin lies 0.29 eV higher. Among the states within 0.1 eV of the edge, that vertical distance falls to zero.", "Holes: 2.85 mₑ along b, 120 along c and 560 normal to the bc plane, with a harmonic mean of 8.31. Their density-of-states mass, with all bands and valleys, is 13.4 mₑ. Two bands of one spin meet at the edge.", "The gap of these bands, 1.39 eV, is well under HSE06's, 2.94, but HSE06 can overstate the gaps of such compounds, so either may be the nearer.", "The magnetic cell is twice as large as the crystal's primitive cell. That folds the bands, so the next band can be the same one, brought from another wavevector."], "on_the_method": {"known_error": "We have no test on magnets or on bands as narrow as its electrons' and holes', whose masses depend strongly on the functional and the U, and whose real carriers often hop as small polarons."}}, "run_times": {"this_property": ["r²SCAN+U single point with band energies, 8 runs (48 atoms, 72 k-points, spin-polarised): from 53 s (bands at 30 k-points) to 7.6 min (bands at 128 k-points) on 16 vCPUs, summing to 31 min.", "BoltzTraP2, band interpolation and Boltzmann transport (48 atoms, 12 bands, 328 irreducible k-points): 4 s on 4 vCPUs (AMD EPYC).", "Together these used 8.3 vCPU-hours."]}}